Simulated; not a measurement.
{"formula": "Ca2Cu3Ga6", "space_group": "P-62m", "property": "orbital make-up of the electronic states", "method": {"name": "r²SCAN, with Löwdin's projections of the states", "program": "our DFT code", "known_error": "In our tests on 61 crystals, our DFT code and VASP agreed within 0.05 eV on a centre and 1 point on a share nine times in ten, but another choice of orbitals often changes a share by 10 to 60% of itself, and typically moves a centre by 0.1 eV, or by 0.3 for an early metal's d and 0.7 for a metal's p."}, "notes": ["Our DFT code projects the states on free atoms' orbitals, made orthogonal by Löwdin's method, and our own script averages over energy, so counts and shares are approximate.", "A shell's centre is the mean energy of the middle 80% of its filled states, over all its element's atoms, and its marks are the means around their 10% and 90% points. Its count includes its share of the bonds, so a formally empty shell has one too.", "Energies are from the Fermi level, and states are counted down to −12 eV, or −17 for Ga 4s and Ga 4p. A shell may have gaps between its marks, so its centre is a mean and needn't be a level. Weight in a distant band can pull a mark far out, and the centre too.", "Densities of states are of both spins, and are converged to about 5%, except beside narrow peaks and in dips. Those at the Fermi level are averaged over about 0.1 eV, so beside a steep edge they take in its tail.", "The rest of the states lies in shells that aren't named, such as most elements' outer s, or in no orbital, as between the atoms. Most metals' empty p shells aren't projected on, so their neighbours' counts and shares take in part of that weight.", "The empty d shell of Ca is projected on for the shares, and not for the counts.", "The d shell of Ca is wide enough to take in part of the neighbours' states, so its weight at the Fermi level can be too high."], "values": {"filled_shells": {"Cu 3d": {"electrons_per_atom": 9.7, "centre_eV": -3.45, "lower_mark_eV": -4.1, "upper_mark_eV": -2.6}, "Ga 4s": {"electrons_per_atom": 1.2, "centre_eV": -6.21, "lower_mark_eV": -9.7, "upper_mark_eV": -1.8}, "Ga 4p": {"electrons_per_atom": 2.4, "centre_eV": -3.1, "lower_mark_eV": -7.7, "upper_mark_eV": -0.5}}, "states_at_the_fermi_level_per_eV_per_atom": 0.31, "mean_states_per_eV_per_atom_in_ranges_from_the_fermi_level": {"−1.5 to 0 eV": 0.42, "−0.3 to 0 eV": 0.35, "0 to 0.3 eV": 0.32, "0 to 1.5 eV": 0.3}, "shares_at_the_fermi_level_percent": {"Ga 4p": 60, "Ca 3d": 16, "Ga 4s": 8, "Cu 3d": 7, "the rest": 9}, "states_at_the_fermi_level_per_eV_per_atom_of_its_element": {"Ca 3d": 0.28, "Cu 3d": 0.077, "Ga 4s": 0.047, "Ga 4p": 0.34}}, "structure": {"cell": {"a": 7.509, "c": 4.074}, "sites": [["Ca", "2c", "1/3", "2/3", 0], ["Cu", "3g", 0.365, 0, 0.5], ["Ga", "3f", 0.1978, 0, 0], ["Ga", "3g", 0.6921, 0, 0.5]], "relaxed_in": "r²SCAN", "starting_structure": "a calculated one from the Alexandria database"}, "ground_state": {"method": "r²SCAN", "program": "our DFT code", "energy_above_hull_meV_per_atom": 36, "magnetic_order": "none"}, "notes_on_the_results": {"notes": ["Within 1.5 eV of the Fermi level the density of states, per eV and atom and averaged over about 0.1 eV, is highest (0.52) at the lower end of that range. Within 1.5 eV of the Fermi level it is lowest (0.18) at the upper end of that range."]}, "run_times": {"this_property": ["Our DFT code, r²SCAN single point with density of states, 2 runs (11 atoms, 324 k-points, 1,600-point k-mesh for the density of states): 30 to 33 s each on 16 vCPUs (AMD EPYC).", "Of these, the runs added for the analysis of the shells (methods run: r²SCAN) used 8.0 vCPU-minutes.", "Of these, the runs added for the analysis of the Fermi level (methods run: r²SCAN) used 8.8 vCPU-minutes.", "A calculation may also rest on runs that weren't added for it."]}}